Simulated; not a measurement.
{"formula": "Sr7Ca2", "space_group": "P-62m", "property": "magnetic moments under pressure", "method": {"name": "r²SCAN, from cells of slightly less and more volume with the shape and atoms relaxed, at 0 K", "program": "dft", "known_error": "In our tests of r²SCAN on three strongly magnetic metals, the net moment's fall with pressure was within 12% of the measured one in two of them, but three times too small in YFe₂, and in 29 crystals whose d ln m/d ln V was 1 or more, another meta-GGA found no magnetic order in half, and typically differed by a factor of two in the rest."}, "caution": "Some of these results are doubtful; see the notes after them.", "structure": {"cell": {"a": 11.631, "c": 4.144}, "sites": [["Sr", "1a", 0, 0, 0], ["Sr", "3f", 0.3602, 0, 0], ["Sr", "3g", 0.6871, 0, 0.5], ["Ca", "2d", "1/3", "2/3", 0.5]], "relaxed_in": "r²SCAN", "starting_structure": "a calculated one from the Alexandria database"}, "values": {"log_moment_slope_with_log_volume": null, "hydrostatic_bulk_modulus_GPa": null}, "ground_state": {"method": "r²SCAN", "program": "dft", "energy_above_hull_meV_per_atom": 24, "magnetic_order": "antiferromagnetic"}, "notes_on_the_results": {"notes": ["Those differ slightly, which adds to the error of any difference between the runs, and can by itself fail a check.", "Under pressure the cell's shape doesn't follow smoothly, so the numbers that follow may be far off, and don't count as results. With 2% less and more volume (steps of 0.02 in ln V), and the shape and atoms relaxed, in the same magnetic order, the pressure changes by +0.27 and −0.25 GPa, which is a bulk modulus of 12.9 GPa. Each 1% of volume changes a by 0.36% and c by 0.27%. The integral of the spin density's size, which is 0.58 μB per atom, changes by +0.75% when squeezed and by −0.81% when stretched, but some spins turn over, so no slope is given.", "Its elastic constants didn't settle whether the structure is mechanically stable, and these results are for it with its symmetry kept.", "The remaining notes are on the crystal's structure and ground state.", "Another structure of this formula, one from Alexandria in space group P-31m, lies 7 meV per atom below the crystal.", "Only some starts reach its moments, and DFT often gives such a metal moments that the real one lacks, so this one's may not be real.", "In its magnetic order, a distortion shifts atoms by up to 0.03 Å, which is averaged out in the structure that is given."]}, "run_times": {"this_property": ["r²SCAN relaxation in a fixed cell, 7 runs (18 atoms, 96 k-points, spin-polarised): from 5.4 min to 16 min (both of those: 3 steps) on 16 vCPUs (Intel Xeon), summing to 62 min.", "r²SCAN relaxation in a fixed cell, with its SCF unconverged, 3 runs (18 atoms, 96 k-points, spin-polarised): 12 to 18 min each on 16 vCPUs (Intel Xeon), summing to 46 min.", "r²SCAN relaxation in a fixed cell, 3 runs (18 atoms, 96 k-points, spin-polarised): from 38 min (4 steps) to 74 min (6 steps) on 32 vCPUs (Intel Xeon), summing to 3.0 h.", "Together these used 125 vCPU-hours."]}}